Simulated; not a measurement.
{"formula": "FeCu3", "space_group": "P4/mmm", "property": "magnetic ground state among collinear orders", "method": {"name": "r²SCAN", "program": "dft", "known_error": "On metals of V to Ni other than oxides and halides in our tests, it told rightly whether a magnet has a net moment or is an antiferromagnet in 82 of 96, made strong magnets' net moments 14% too large on average, and gave moments to 13 of 22 that have no magnetic order. Its competing phases and elements may have used any of our builds. Put on one zero, their energies agreed within 0.13 meV per atom in nine of ten, but about one magnetic run in fifty ended in another state."}, "notes": ["The moments are spins alone, and a site's is that within a sphere whose radius is about 0.4 of its atom's shortest bond.", "A label such as Cu2 counts that element's sites, in the structure's order.", "r²SCAN puts the magnetic metals Cr, Fe and Co too low in energy beside many of their compounds, so one that has been made can seem unstable, most of all where that element is among its competing phases.", "Plain r²SCAN's moments in the antiferromagnetic metals that we tested were about right where the measured ones are large, but 1 to 2 μB too high where those are about 2 μB or less. Plain r²SCAN also gives moments, small or large, to many metals that have no magnetic order."], "caution": "Some of these results are doubtful; see the notes after them.", "structure": {"cell": {"a": 2.522, "c": 7.311}, "sites": [["Fe", "1a", 0, 0, 0], ["Cu", "1b", 0, 0, 0.5], ["Cu", "2h", 0.5, 0.5, 0.2542]], "relaxed_in": "r²SCAN", "starting_structure": "a calculated one from the Alexandria database"}, "values": {"magnetic_order": "antiferromagnetic", "kind_of_order_is_decided_in_this_method": false, "net_moment_μB_per_formula_unit": 0.0, "site_moments_μB": {"Fe": [2.95, -2.95], "Cu2": [0.04, -0.04]}, "list_of_orders": [{"order": "the ground state's order (spins opposed in none of the Fe–Fe pairs at 2.52 Å, none at 3.56 Å and all at 7.35 Å)", "energy_meV_per_magnetic_atom": -3.1}, {"order": "parallel spins", "energy_meV_per_magnetic_atom": 0}, {"order": "spins opposed in none of the Fe–Fe pairs at 2.52 Å, none at 3.56 Å and half at 7.35 Å", "energy_meV_per_magnetic_atom": 0.5}, {"order": "spins opposed in 1/4 of the Fe–Fe pairs at 2.52 Å, half at 3.56 Å and all at 7.35 Å", "energy_meV_per_magnetic_atom": 122}, {"order": "spins opposed in all of the Fe–Fe pairs at 2.52 Å, none at 3.56 Å and all at 7.35 Å", "energy_meV_per_magnetic_atom": 421}]}, "ground_state": {"method": "r²SCAN", "program": "dft", "energy_above_hull_meV_per_atom": 76}, "notes_on_the_results": {"notes": ["By their coarse meshes of k-points, the list's energies can be several meV off.", "The magnetic order is undecided, since the lowest states are too close to rank with confidence. One of them has a net moment of 2.9 μB per formula unit, and the values are for another. Spins are parallel out to 7.13 Å, and opposed in all of the Fe–Fe pairs at 7.31 Å and in none at 7.57 Å. The spins form alternating (001) layers, 7.3 Å apart.", "This is the lowest state found from 11 collinear starts. The list's distances and energies, per Fe, are from rougher runs with fewer k-points, on the structure relaxed from parallel spins. With the two compared states relaxed and with the full k-points, this state lies 3.3 meV per Fe below parallel spins. The list leaves out further states, from +173 up."]}}